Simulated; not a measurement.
{"formula": "K3Ag3Bi2", "space_group": "R-3m", "property": "effective masses", "method": {"name": "r²SCAN+rVV10 without spin–orbit coupling or phonons, as the bare bands' conductivity masses, averaged over each edge's carriers at 300 K", "program": "The DFT code and BoltzTraP2 26.3.1", "known_error": "Without spin–orbit coupling, masses in compounds of Tl, Pb, Bi, Po or At can be far off, and in our tests on two lead chalcogenides were about four times the measured ones or more."}, "notes": ["A carrier's mass is the harmonic mean over directions.", "The distance to the next band is the least at one k-point, among the states within 0.1 eV of the edge.", "Spin–orbit coupling on its heavy atoms can change the masses markedly.", "Spin–orbit coupling splits a degenerate valence top, and can make the holes' density-of-states mass lighter.", "Coordinates of k are in the reciprocal axes of the conventional cell.", "The remaining notes are on the crystal's structure and ground state.", "The gap in r²SCAN+rVV10 is typically 20 to 30% too narrow, by our tests.", "With spin–orbit coupling a gap in r²SCAN+rVV10 is usually too narrow, so it needn't be nearer the real one than the gap without."], "structure": {"cell": {"a": 6.121, "c": 22.935}, "sites": [["K", "3a", 0, 0, 0], ["K", "6c", 0, 0, 0.4163], ["Ag", "9d", 0.5, 0, 0.5], ["Bi", "6c", 0, 0, 0.2616]], "relaxed_in": "r²SCAN+rVV10", "starting_structure": "a calculated one, made by putting other elements into a structure from the Materials Project or the Crystallography Open Database and relaxing it with the learned potential PET-OMat"}, "values": {"electron_mass_mₑ": 0.26, "electron_masses_by_direction_mₑ": {"in the ab plane": 0.17, "along c": 5.2}, "electron_density_of_states_mass_mₑ": 0.49, "effective_density_of_conduction_states_at_300_K_per_cm3": 8.5e+18, "conduction_bottom_at": "zone-boundary point k = (0, 0, 1.5)", "distance_to_the_next_conduction_band_eV": 0.2, "hole_mass_mₑ": 0.82, "hole_masses_by_direction_mₑ": {"in the ab plane": 1.2, "along c": 0.49}, "hole_density_of_states_mass_mₑ": 4.4, "effective_density_of_valence_states_at_300_K_per_cm3": 2.3e+20, "valence_top_at": "zone-boundary point k = (0, 0, 1.5)", "distance_to_the_next_valence_band_eV": 0.0}, "ground_state": {"method": "r²SCAN+rVV10", "program": "dft", "energy_above_hull_meV_per_atom": 6, "magnetic_order": "none"}, "notes_on_the_results": {"notes": ["Two bands meet at the valence top, to within 5 meV."]}, "run_times": {"this_property": ["r²SCAN+rVV10 single point with band energies (8 atoms, 49 k-points, bands at 32 k-points): 9 s on 4 vCPUs (Intel Xeon).", "r²SCAN+rVV10 single point with band energies, 5 runs (8 atoms, 49 k-points): from 7 s (bands at 260 k-points) to 15 s (bands at 320 k-points) on 16 vCPUs, summing to 61 s.", "BoltzTraP2, band interpolation and Boltzmann transport (8 atoms, 5 bands, 724 irreducible k-points): 23 s on 4 vCPUs (AMD EPYC).", "Together these used 18 vCPU-minutes."]}}